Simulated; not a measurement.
{"formula": "SrPb", "space_group": "Cmcm", "property": "surface energy and work function", "of": {"face": "(0 1 0)", "termination": "Sr, with Pb at 0.59 Å beneath it as cut"}, "method": {"name": "r²SCAN on a slab", "program": "dft", "known_error": "In our r²SCAN tests, work functions were 0.2 eV too low on average and up to 0.7 (37 faces of 16 crystals), and five elements' mean surface energies within 21% of measurement; compounds' are untested."}, "notes": ["The surface stress is rough: in our test on one face of a metal, it went from 0.8 to 1.9 N/m with the mesh and the thickness.", "The cut breaks 8.4 Sr–Pb (3.47 Å) bonds per nm², for the two new faces together.", "The slab is bare and stoichiometric. A learned potential (PET-OMat) chose its cut and starting positions, from which r²SCAN relaxed it. A reconstruction may have been missed, and no other thickness was tried.", "The values leave out spin–orbit coupling."], "caution": "Some of these results are doubtful; see the notes after them.", "structure": {"cell": {"a": 5.112, "b": 12.251, "c": 4.667}, "sites": [["Sr", "4c", 0, 0.1326, 0.25], ["Pb", "4c", 0, 0.4157, 0.25]], "relaxed_in": "r²SCAN", "starting_structure": "a measured one from the Crystallography Open Database", "slab": {"atoms": 12, "thickness_A": 18.4, "surface_cell": {"a": 4.67, "b": 5.11, "gamma": 90.0}}}, "values": {"surface_energy_J_per_m2": 0.36, "work_function_eV": 2.18, "tensile_surface_stress_averaged_over_directions_N_per_m": 0.4, "outer_atoms_move_out_from_slab_middle_A": {"Sr": -0.12}}, "ground_state": {"method": "r²SCAN", "program": "dft", "energy_above_hull_meV_per_atom": 0, "magnetic_order": "none"}, "notes_on_the_results": {"notes": ["The atoms of so soft a crystal can stay where the learned potential left them, with forces under the limit, so the outer atoms' moves are unsure.", "The remaining notes are on the crystal's structure and ground state.", "Only estimates put some other structures of this formula higher, so one may still be lower. They rest partly on a stored DFT result in the DFT code's r²SCAN+rVV10, shifted by a fit to the scale of the DFT code's r²SCAN, and partly on a structure that a learned potential relaxed, and DFT didn't."]}, "run_times": {"this_property": ["The learned potential PET-OMat, first guess at the structure, which DFT may not use (4 atoms): 6 s on 4 vCPUs (AMD EPYC).", "The learned potential PET-OMat, screening and relaxations of candidate slabs, 3 runs (at most 112 atoms): from 15 s (1 face) to 48 s (13 faces) on 16 vCPUs, summing to 1.8 min.", "r²SCAN relaxation in a fixed cell, 4 runs (cell with vacuum): from 12 s (12 atoms, 64 k-points, 4 steps) to 75 s (24 atoms, 24 k-points, 6 steps) on 16 vCPUs (Intel Xeon), summing to 2.1 min.", "r²SCAN single point, 5 runs: from 24 s (12 atoms, 132 k-points, cell with vacuum) to 2.1 min (24 atoms, 54 k-points, cell with vacuum) on 16 vCPUs (Intel Xeon), summing to 3.8 min.", "r²SCAN single point, 3 runs (4 atoms): from 32 s (1,452 k-points) to 69 s (1,512 k-points) on 4 vCPUs, summing to 2.5 min.", "Together these used 2.2 vCPU-hours.", "These runs were for 4 cuts of its faces together."]}}